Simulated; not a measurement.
{"formula": "Ti6MoAl5", "space_group": "Cmmm", "property": "plasma frequency and Fermi velocity", "method": {"name": "r²SCAN", "program": "The DFT code and BoltzTraP2 26.3.1", "known_error": "In our tests on 28 metals, its plasma frequencies missed the measured ones by 13% in the median and were mostly too high, most of all in the magnets Fe and FeSn, at 1.7 and 2.6 times the measured."}, "notes": ["BoltzTraP2 interpolated the bands from 1222 irreducible k-points. The sums over the Fermi surface are at 300 K, without spin–orbit coupling. The plasma frequency is Drude's, unscreened. All electrons are taken to have one mean free path λ, which isn't calculated. Correlations that make electrons heavier are left out.", "These are the figures of the magnetic order that is given, and can change much with that order."], "caution": "The crystal's structure or ground state is in some doubt; see the notes after the results.", "structure": {"cell": {"a": 4.522, "b": 13.554, "c": 6.247}, "sites": [["Ti", "4k", 0, 0, 0.2549], ["Ti", "8n", 0, 0.3331, 0.2436], ["Mo", "2b", 0.5, 0, 0], ["Al", "2c", 0.5, 0, 0.5], ["Al", "4i", 0, 0.1586, 0], ["Al", "4j", 0, 0.1689, 0.5]], "relaxed_in": "r²SCAN", "starting_structure": "a calculated one from the Alexandria database"}, "values": {"plasma_frequency_eV": 2.04, "rms_fermi_velocity_1e5_m_per_s": 1.79, "resistivity_times_mean_free_path_1e-16_ohm_m2": 22.6, "lowest_plasma_frequency_eV": 1.75, "highest_plasma_frequency_eV": 2.26, "resistivity_times_mean_free_path_along_best_axis_1e-16_ohm_m2": 18.6, "resistivity_times_mean_free_path_along_worst_axis_1e-16_ohm_m2": 31.1, "spin_polarisation_of_current_percent": 20}, "ground_state": {"method": "r²SCAN", "program": "dft", "energy_above_hull_meV_per_atom": 66, "magnetic_order": "ferromagnetic", "kind_of_order_is_decided_in_this_method": false}, "notes_on_the_results": {"notes": ["The plasma frequency is 2.26 eV along a, 2.08 along c and 1.75 along b, with a root mean square of 2.04.", "The resistivity times λ is 18.6 × 10⁻¹⁶ Ω m² along a, 21.5 along c and 31.1 along b, with a harmonic mean of 22.6.", "The mean plasma frequency is 1.58 eV for the majority spin and 1.29 eV for the minority spin, which add in squares. In these sums the two spins have 0.42 and 0.38 states per eV and atom, with root-mean-square velocities of 1.90 and 1.65 × 10⁵ m/s. With one relaxation time, the current's spin polarisation is 20%, in favour of the majority spin.", "The remaining notes are on the crystal's structure and ground state.", "The magnetic order is undecided, since the lowest states are too close to rank with confidence. DFT often gives a metal weak moments that the real one lacks, so this one's may not be real."]}, "run_times": {"this_property": ["r²SCAN single point with band energies, 8 runs (12 atoms, 576 k-points, spin-polarised): from 20 s (bands at 478 k-points) to 45 s (bands at 611 k-points) on 16 vCPUs (AMD EPYC), summing to 4.3 min.", "BoltzTraP2, band interpolation and Boltzmann transport, 4 runs (12 atoms): from 4 s (16 bands, 80 irreducible k-points) to 13 s (17 bands, 1,222 irreducible k-points) on 4 vCPUs (AMD EPYC), summing to 27 s.", "Together these used 71 vCPU-minutes."]}}